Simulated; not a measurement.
{"formula": "RbLiHfS3", "space_group": "Cmcm", "property": "band gap", "method": {"name": "HSE06, without phonons or spin–orbit coupling, but for the values that name the coupling", "program": "dft", "known_error": "In our tests on 150 semiconductors to which it gave 1 to 4 eV, HSE06 missed the measured gap by 0.3 eV on average, and was up to about 1 eV too narrow in ionic ones."}, "notes": ["The change that spin–orbit coupling makes to the gap is from HSE06 made self-consistent with it.", "Coordinates of k are in the reciprocal axes of the conventional cell."], "values": {"band_gap_eV": 2.51, "gap_type": "indirect", "valence_top_at": "Γ", "conduction_bottom_at": "zone-boundary point k = (0.5, 0.5, 0)", "least_direct_gap_eV": 2.66, "least_direct_gap_at": "zone-boundary point k = (0, 1, 0)", "band_gap_with_spin_orbit_eV": 2.48, "least_direct_gap_with_spin_orbit_eV": 2.64}, "structure": {"cell": {"a": 3.789, "b": 14.504, "c": 9.967}, "sites": [["Rb", "4c", 0, 0.2624, 0.25], ["Li", "4c", 0, 0.5432, 0.25], ["Hf", "4a", 0, 0, 0], ["S", "4c", 0, 0.9517, 0.25], ["S", "8f", 0, 0.3837, 0.5433]], "relaxed_in": "r²SCAN", "starting_structure": "a calculated one, made by putting other elements into a structure from the Materials Project or the Crystallography Open Database and relaxing it with the learned potential PET-OMat"}, "ground_state": {"method": "r²SCAN", "program": "dft", "energy_above_hull_meV_per_atom": 6, "band_gap_eV": 1.94, "band_gap_with_spin_orbit_eV": 1.92, "magnetic_order": "none"}, "run_times": {"this_property": ["HSE06 single point with band energies, 2 runs (12 atoms): 6 s (20 k-points, bands at 2 k-points) and 17 s (48 k-points, bands at 3 k-points) on 16 vCPUs.", "HSE06+SOC single point with band energies (12 atoms, 20 k-points, bands at 2 k-points): 2.0 min on 16 vCPUs (Intel Xeon).", "Together these used 38 vCPU-minutes."]}}